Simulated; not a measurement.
{"formula": "InNbO4", "space_group": "C2/m", "property": "point defect", "of": {"defect": "Nb on In's site"}, "method": {"name": "DD-RSH-CAM supercell at one k-point, with the atoms held where r²SCAN left them after a search in PBEsol, and corrected for its size", "program": "VASP 6.6.1, with our DFT code for the band gap and the permittivities, and pydefect 0.10.1 for the correction"}, "notes": ["Charges from +2 to −2 were calculated, in a supercell of 72 atoms whose images lie 9.9 Å apart. There, at one mean-value k-point, away from Γ, VASP relaxed 20 defect structures with PBEsol, and then, with r²SCAN, the best at each charge that the defect held. A relaxation stops, often at its first step in the second functional, once it is predicted to gain under 4 meV more in the first or 8 meV in the second, and that gain is counted. One that runs out of steps may have up to 50 meV left. The size correction (after Kumagai and Oba) uses a static permittivity of 11 to 32 by axis.", "VASP then ran DD-RSH-CAM on five of the defect's structures and on the perfect cell, with the atoms held. Those are the states that were stable in r²SCAN or might become so, with any other spin that lay lowest in PBEsol but that neither of the two could hold, and the hybrid hasn't tested any other charge. The valence-band top is the perfect cell's highest level, moved by r²SCAN's step from its k-point to the true top, and the gap of 6.5 eV is DD-RSH-CAM's by our DFT code. DD-RSH-CAM's share of exact exchange falls from 100% at short range to 24% at long range, which is the inverse of the crystal's electronic permittivity, and is half way between at 0.4 Å. Where a band edge is made of d levels whose shell isn't full, DD-RSH-CAM's gap can be far too wide: by 1 to 3 eV in the monoxides from MnO to NiO (Liu et al., 2020, J. Phys.: Condens. Matter 32, 015502). In our tests it is 0.7 eV too wide in TiO₂, whose shell is empty, and in LiCoO₂, whose cobalt has no moment, it is 6.5 eV where HSE06 gives 4.2.", "Where Nb has a partly filled d or f shell, its levels are less sure, since its structures and spins come from semilocal functionals, and a hybrid too can misplace such a shell.", "Each charge's spin was chosen at a k-point that splits degenerate levels, and in PBEsol unless another came close there, so a higher one may be the true one. Only the nearest neighbours are listed, so longer bonds may be left out.", "The remaining notes are on the crystal's structure and ground state.", "In a wide-gap oxide of Ti, V, Nb, Ta, Mo or W, the gap in r²SCAN is typically 0 to 15% below the measured edge of absorption, by our tests."], "caution": "Some of these results are doubtful; see the notes after them.", "structure": {"cell": {"a": 13.252, "b": 3.89, "c": 6.967, "beta": 107.35}, "sites": [["In", "4i", 0.1942, 0, 0.2986], ["Nb", "4i", 0.0985, 0, 0.7177], ["O", "4i", 0.0502, 0, 0.3695], ["O", "4i", 0.1312, 0, 0.9877], ["O", "4i", 0.2468, 0, 0.6472], ["O", "4i", 0.3731, 0, 0.3051]], "relaxed_in": "r²SCAN", "starting_structure": "a calculated one from the Open Quantum Materials Database"}, "values": {"host_band_gap_eV": 6.49, "stable_charges": [2, 1, 0, -1], "further_charges_may_be_stable": true, "transition_levels": [{"charges": "+2/+1", "above_valence_band_eV": 4.49, "below_conduction_band_eV": 2.01}, {"charges": "+1/0", "above_valence_band_eV": 4.98, "below_conduction_band_eV": 1.52}, {"charges": "0/-1", "above_valence_band_eV": 5.44, "below_conduction_band_eV": 1.06}]}, "ground_state": {"method": "r²SCAN", "program": "our DFT code", "energy_above_hull_meV_per_atom": 45, "magnetic_order": "none"}, "notes_on_the_results": {"notes": ["A charge of −2 isn't counted, since its last carriers may belong to the host, and stay near the defect only in so small a cell. But it may be a real state of the defect.", "As the Fermi level rises through the gap, the defect's charge seems to go from +2 to +1, then 0, then −1, then −2. (+2/+1) lies 4.49 eV above the valence-band top and 2.01 eV below the conduction-band bottom. (+1/0) lies 4.98 eV above the valence-band top and 1.52 eV below the conduction-band bottom. (0/−1) lies 5.44 eV above the valence-band top and 1.06 eV below the conduction-band bottom. (−1/−2) isn't settled, and came out 5.84 eV above the valence-band top and 0.66 eV below the conduction-band bottom.", "Counting from the valence-band top, the study from r²SCAN's energies, in HSE06's gap of 5.1 eV, has (+2/+1) at 3.66 eV; (+1/0) at 4.04 eV; (0/−1) at 4.76 eV. That puts (+2/+1) 1.39 eV, (+1/0) 1.01 eV and (0/−1) 0.30 eV below HSE06's conduction-band bottom.", "At a charge of +2, it has 6 O at 1.88 to 2.29 Å, where In had 6 O at 2.08 to 2.36 Å. At a charge of +1, with one unpaired electron and 68% of the atoms' spin on one Nb, it has 6 O at 1.90 to 2.29 Å, where In had 6 O at 2.08 to 2.36 Å. At a charge of 0, with two unpaired electrons and 67% of the atoms' spin on two Nb, it has 6 O at 1.88 to 2.30 Å, where In had 6 O at 2.08 to 2.36 Å. At a charge of −1, with three unpaired electrons and 78% of the atoms' spin on three Nb, it has 6 O at 1.91 to 2.33 Å, where In had 6 O at 2.08 to 2.36 Å. At a charge of −2, with two unpaired electrons and 61% of the atoms' spin on three Nb, it has 6 O at 1.92 to 2.33 Å, where In had 6 O at 2.08 to 2.36 Å.", "At a charge of 0, DD-RSH-CAM leaves a force of 2.3 eV/Å, net of any in the perfect cell, on an atom, so that state might gain up to some tenths of an eV by relaxing.", "In the study in r²SCAN, the last electron at a charge of −1 is bound hardly more deeply, if at all, than one that traps itself in the perfect crystal, which gains 0.53 eV with its self-interaction avoided. So it may belong or pass to the host, and that charge may not be stable.", "The remaining notes are on the crystal's structure and ground state.", "The crystal lies 45 meV per atom above another structure of this formula, a measured one (COD 1524100) in space group P2/c."], "on_the_method": {"known_error": "This sort of defect wasn't checked systematically, but donors' levels deeper than 0.1 eV were 0.4 eV from measured ones on average, and anion vacancies' 0.2 eV."}}, "run_times": {"this_property": ["Our DFT code, r²SCAN DFPT permittivity and Born charges with their ground state (12 atoms, 72 k-points, further k-points of its own for the field's response): 16 s on 16 vCPUs (AMD EPYC).", "Our DFT code, RPA@r²SCAN dielectric matrix at one q-point with its ground state (12 atoms, 4 k-points, 715 empty bands, 150 eV screening cutoff): 10 s on 16 vCPUs (AMD EPYC).", "Our DFT code, DD-RSH-CAM single point (12 atoms, 36 k-points): 23 s on 16 vCPUs (AMD EPYC).", "Our DFT code, DD-RSH-CAM's screened stand-in single point with band energies (12 atoms, 36 k-points, bands at 5 k-points): 44 s on 16 vCPUs (Intel Xeon).", "Our DFT code, r²SCAN single point (12 atoms, 72 k-points): 7 s on 4 vCPUs (Intel Xeon).", "Our DFT code, HSE06 single point with band energies (12 atoms, 36 k-points, bands at 5 k-points): 40 s on 16 vCPUs (Intel Xeon).", "Our DFT code, r²SCAN single point with band energies (12 atoms, 135 k-points, bands at 4 k-points): 13 s on 4 vCPUs (Intel Xeon).", "Our DFT code, r²SCAN DFPT Γ-point phonons, permittivity and Born charges with their ground state (12 atoms, 72 k-points, further k-points of its own for the field's response): 22 s on 16 vCPUs (AMD EPYC).", "pydefect, finite-size charge corrections, 23 runs: 2 to 4 s each on 4 vCPUs, summing to 55 s.", "Its runs, timed or not, include those on the perfect crystal, and the semilocal search for the defect's structures."]}}